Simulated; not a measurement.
{"formula": "SrPbSe2", "space_group": "P4/mmm", "property": "relaxed structure and formation energy", "method": {"name": "r²SCAN+rVV10", "program": "dft"}, "notes": ["A learned potential took the relaxation's first steps, and DFT finished it. No distortion of lower symmetry was looked for, except any that an order of spins or orbitals brings, so the crystal may be unstable against one.", "The values with spin–orbit coupling rest on a further run, with no atom moved. All the others leave it out. In our tests on four compounds of Pb, formation energies lay 0.12 eV per atom below measured enthalpies on average without the coupling, and 0.03 below with it.", "The hull is built from a list of measured and predicted phases of these elements, in the same method. Most of those were relaxed by a learned potential and then loosely by DFT, which in a few left the potential's cell as it was.", "Without spin–orbit coupling, which lowers free atoms of Tl, Pb, Bi and Po, the cohesive energy is too high.", "A label such as Se1 counts that element's sites, in the structure's order.", "The formation energy is relative to fcc Sr (ferromagnetic in r²SCAN+rVV10, unlike the real metal; the moments lower that metal by about 8 meV per Sr atom), fcc Pb and trigonal Se.", "Our list of phases has no other structure of this formula, so none was compared.", "Its two gaps alone don't show whether spin–orbit coupling has inverted the bands.", "Without spin–orbit coupling, the gap in r²SCAN+rVV10 of a compound of Pb, Bi or Po can be far wider than the real one, as it is in PbTe and Bi₂Te₃.", "With spin–orbit coupling a gap in r²SCAN+rVV10 is usually too narrow, unless the bands are inverted, so it needn't be nearer the real one than the gap without."], "values": {"formation_energy_eV_per_atom": -1.533, "energy_above_hull_meV_per_atom": 0, "cohesive_energy_eV_per_atom": 4.15, "band_gap_eV": 1.1, "gap_is_direct": true, "least_direct_gap_eV": 1.1, "density_g_per_cm3": 6.34, "volume_Å3_per_atom": 29.67, "magnetic_order": "none", "formation_energy_with_spin_orbit_eV_per_atom": -1.477, "band_gap_with_spin_orbit_eV": 0.35, "least_direct_gap_with_spin_orbit_eV": 0.35, "dimensions_of_bonding": 3, "is_polar": false, "nearest_neighbours_Å": {"Pb–Se": 3.09, "Sr–Se": 3.09}, "neighbours": {"Sr": "6 Se (2 at 3.09 and 4 at 3.10 Å) [SrSe₆ octahedron]", "Pb": "6 Se (2 at 3.09 and 4 at 3.10 Å) [PbSe₆ octahedron]", "Se1": "2 Sr at 3.09 Å and 4 Pb at 3.10 Å", "Se2": "2 Pb at 3.09 Å and 4 Sr at 3.10 Å"}, "lowest_mixture_of_other_formulas": [{"formula": "SrPb3Se4", "space_group": "I4/mmm", "share_of_atoms": 0.667, "formation_energy_eV_per_atom": -1.099, "structure_is_by_analogy": true}, {"formula": "SrSe", "space_group": "Fm-3m", "share_of_atoms": 0.333, "formation_energy_eV_per_atom": -2.388, "structure_is_from": "the Materials Project"}], "energy_above_that_mixture_meV_per_atom": -5}, "structure": {"cell": {"a": 4.379, "c": 6.189}, "sites": [["Sr", "1a", 0, 0, 0], ["Pb", "1d", 0.5, 0.5, 0.5], ["Se", "1b", 0, 0, 0.5], ["Se", "1c", 0.5, 0.5, 0]], "relaxed_in": "r²SCAN+rVV10", "before_relaxation": {"source": "a calculated one from the Alexandria database", "space_group": "P4/mmm", "cell": {"a": 4.423, "c": 6.245}, "sites": [["Sr", "1a", 0, 0, 0], ["Pb", "1d", 0.5, 0.5, 0.5], ["Se", "1b", 0, 0, 0.5], ["Se", "1c", 0.5, 0.5, 0]]}}, "notes_on_the_results": {"notes": ["Through its 6 Se, Sr shares edges with 4 Sr and 8 Pb, and corners with 6 Sr (Sr–Se–Sr 180°). Through its 6 Se, Pb shares edges with 8 Sr and 4 Pb, and corners with 6 Pb (Pb–Se–Pb 180°).", "The relaxed crystal is itself among the listed phases, one from Alexandria.", "No moments survive from a start with parallel spins.", "The band gap is direct, at R."], "on_the_method": {"known_error": "On compounds with a large volume per atom in our tests, it missed measured formation enthalpies by 0.06 eV per atom and volumes by 1.7% on average. Its competing phases and elements may have used any of our builds. Put on one zero, their energies agreed within 0.13 meV per atom in nine of ten, but about one magnetic run in fifty ended in another state."}}, "run_times": {"relaxation_and_ground_state": ["The learned potential PET-MAD, first guess at the structure, which DFT may not use (4 atoms): 11 s on 4 vCPUs (Intel Xeon).", "r²SCAN+rVV10 single point, 3 runs (4 atoms): from 5 s (64 k-points) to 6 s (288 k-points) on 4 vCPUs (AMD EPYC), summing to 17 s.", "r²SCAN+rVV10 relaxation, 2 runs (4 atoms): 8 s (72 k-points, 5 steps) and 9 s (288 k-points, 3 steps) on 4 vCPUs (AMD EPYC).", "r²SCAN+rVV10 single point with band energies, 3 runs (4 atoms, 72 k-points): from 5 s (bands at 29 k-points) to 7 s (bands at 78 k-points) on 4 vCPUs (AMD EPYC), summing to 17 s.", "r²SCAN+rVV10+SOC single point with band energies (4 atoms, 64 k-points, bands at 9 k-points): 9 s on 4 vCPUs (AMD EPYC).", "r²SCAN+rVV10+SOC single point with band energies (4 atoms, 64 k-points, with a search for the band edges over many further k-points): 10 s on 16 vCPUs (AMD EPYC).", "Together these used 7.4 vCPU-minutes."]}}